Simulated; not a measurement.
{"material": "amorphous Si₃N₄", "defect": "interstitial Ti", "method": "These results are calculated by density functional theory, in the hybrid HSE06 unless a key names another functional. The film is modelled by 6 periodic cells, with no surface, which were chosen from 32 for a low energy, a wide gap and few dangling bonds. First learned NEP potentials quenched them from the melt at about 20 K/ps and a chosen density, with springs against gas molecules, and the learned PET-MAD-S 1.6 annealed those. r²SCAN then aged each by keeping whichever of over 100 local disturbances lowered it, and r²SCAN+rVV10 relaxed it to zero stress. Plain r²SCAN then relaxed its atoms once more. Each site is a random hollow of a cell. The film only relaxes about the defect, and isn't melted or annealed with it, so an impurity that was there during growth may be bonded otherwise. The search can move the defect by a bond or more, and to another place at each charge. Our plane-wave PAW DFT code relaxed each charge at fixed volume and spin, first in r²SCAN (500 eV) from distorted starts and from the neighbouring charges' structures, and then in HSE06 (450 eV) from the best of those, at Γ. Spin–orbit coupling and zero-point motion are left out. Charged cells have Kumagai and Oba's correction, and vertical levels that of Gake et al., both in our own code, with the film's dielectric constants from perturbation theory in r²SCAN, at Γ in one to three of its cells.", "known_error": "In our tests, mostly on vacancies, H and main-group guests in oxides and nitrides, a site's thermodynamic level in HSE06 moved by 0.05 eV in VASP at the same structures (root mean square), by 0.2 in a cell four times as large, and by 0.2 with 60% more starts, which moved a mean of six sites by 0.1. Most hardly moved, and a few by 1 eV or more. Those starts moved HSE06's vertical levels by 0.4 eV, and formation energies in both HSE06 and r²SCAN by 0.2, apart from two sites in Si₃N₄. Where we compared them, HSE06's gaps of such cells lay from about 1.5 eV under measured ones (SiO₂ and AlN) to about 1 over (Nb₂O₅), so whether a level near an edge is in a real film's gap isn't settled.", "check_against_measurements": "We found no measured level of an identified defect in an amorphous nitride. In HSE06, eleven vertical levels in amorphous oxides were 0.9 eV from measured absorption, photoemission and detrapping energies (root mean square), which misses our bar of 0.6, though an absorption also has the attraction that these leave out. The error in a change was 1.2 eV, against 2.1 for predicting none. HSE06's thermodynamic levels in two silicate glasses failed against redox potentials in melts: under 80% of pairs were in order, and changes were worse than predicting none. A melt compensates each charge and these cells don't, and the errors follow the defect's charge, by about 1 eV for each unit.", "definitions": "A level is the Fermi level at which two relaxed charges are equal in energy, whatever barrier lies between them. A vertical level keeps the atoms of its first charge, and has no attraction between electron and hole. Each method's edges are its own highest filled and lowest empty levels of the same cell with nothing added. They can be tail states, and they and the film's own traps can lie on the miscoordinated atoms that a fast quench leaves. U is the level at which a charge gains an electron less that at which it loses one. It is given only at sites where every carrier is on or beside the defect, and the spin on the Ti changes in both steps with no bond between anions made or broken, so its mean needn't be the difference of the mean levels. A carrier counts as spread if under about half of it lies in a sphere of 15 atoms' volume. So small a cell can't hold a shallow, hydrogen-like state. A state with no unpaired electron is spin-restricted. Each method has its own state of each charge, which is the lowest that it found, except that one with a spread carrier has to be 0.7 eV lower to count, and one with a carrier trapped elsewhere 0.5 eV. Charges that weren't tried can be lower, as the film itself can trap further carriers. A bond is any contact within 0.45 Å of the covalent radii's sum that no third atom bridges at over 80°. Formation energies have the Fermi level at the method's own valence edge, and exchange atoms with ω-Ti. They leave out what the glass itself gained, where undoing the defect shows a gain. If the Ti held all the change, its formal valence would be the charge. An atom's spin or share is that in its Voronoi cell.", "charges_tried": ["+3", "+2", "+1", "0"], "charges_left_out_as_too_large_for_the_cell": ["+4"], "site": "1 of 6", "place_angstrom": [4.1, 0.85, 4.39], "the_host_cells_atoms_by_number_of_bonds_in_r2scan": {"N": {"2": 2, "3": 59, "4": 3}, "Si": {"4": 47, "5": 1}}, "structure_before_relaxing_made_from_the_r2scan_host": {"lattice_angstrom": [[10.575, -0.064, 0.261], [-0.064, 10.598, 0.263], [0.263, 0.264, 11.013]], "positions_angstrom": {"N1": [5.86, 10.84, 11.1], "N2": [1.04, 10.21, 10.11], "N3": [1.37, 6.85, 0.72], "N4": [6.43, 2.37, 1.78], "N5": [6.8, 9.66, 8.43], "N6": [8.39, 6.2, 10.45], "N7": [9.11, 1.7, 3.11], "N8": [3.41, 5.21, 10.64], "N9": [2.42, 2.71, 6.55], "N10": [6.67, 8.37, 11.04], "N11": [2.14, 8.82, 8.37], "N12": [4.31, 4.57, 7.54], "N13": [10.57, 7.93, 3.21], "N14": [2.46, 6.14, 8.75], "N15": [5.8, 4.85, 0.33], "N16": [7.61, 4.13, 3.67], "N17": [10.26, 10.36, 1.89], "N18": [6.0, 1.8, 7.98], "N19": [4.03, 0.7, 6.29], "N20": [7.78, 2.88, 6.27], "N21": [1.61, 2.52, 3.01], "N22": [7.38, 2.46, 10.07], "N23": [0.66, 5.0, 5.82], "N24": [8.38, 9.47, 3.97], "N25": [6.26, 0.21, 5.34], "N26": [8.85, 6.24, 7.53], "N27": [10.48, 2.3, 5.57], "N28": [8.78, 1.52, 8.12], "N29": [8.35, 6.68, 4.36], "N30": [3.2, 0.76, 8.81], "N31": [2.04, 1.33, 0.42], "N32": [7.31, 10.53, 1.84], "N33": [10.16, 8.44, 5.83], "N34": [1.06, 0.19, 6.83], "N35": [1.49, 5.61, 3.24], "N36": [4.04, 6.52, 1.69], "N37": [0.43, 5.0, 10.42], "N38": [5.37, 7.15, 4.33], "N39": [10.44, 2.09, 10.45], "N40": [3.53, 3.65, 1.97], "N41": [6.86, 6.54, 2.11], "N42": [10.54, 3.8, 8.13], "N43": [7.3, 8.27, 6.18], "N44": [0.49, 6.99, 7.58], "N45": [6.46, 5.39, 5.93], "N46": [9.54, 5.72, 2.01], "N47": [3.12, 4.54, 4.73], "N48": [3.68, 8.89, 10.78], "N49": [2.29, 3.32, 9.22], "N50": [8.63, 10.54, 10.34], "N51": [7.07, 4.43, 8.45], "N52": [9.64, 9.11, 8.41], "N53": [4.94, 8.86, 2.1], "N54": [4.69, 2.59, 10.42], "N55": [8.99, 0.14, 5.95], "N56": [4.15, 0.78, 2.23], "N57": [5.3, 2.98, 5.49], "N58": [2.66, 7.0, 5.89], "N59": [3.76, 9.32, 4.57], "N60": [6.28, 6.78, 8.38], "N61": [2.3, 9.06, 2.24], "N62": [4.75, 8.52, 6.75], "N63": [8.3, 3.71, 0.99], "N64": [0.56, 10.64, 4.13], "Si65": [5.8, 1.62, 9.67], "Si66": [0.72, 9.53, 2.73], "Si67": [7.63, 9.87, 5.49], "Si68": [2.42, 4.09, 3.21], "Si69": [3.72, 9.75, 2.94], "Si70": [4.95, 8.96, 0.35], "Si71": [2.12, 7.3, 7.59], "Si72": [2.7, 9.78, 9.67], "Si73": [0.77, 0.85, 11.01], "Si74": [4.17, 4.9, 0.93], "Si75": [7.39, 2.81, 8.03], "Si76": [10.58, 10.13, 5.98], "Si77": [6.89, 6.89, 5.23], "Si78": [8.92, 1.62, 9.87], "Si79": [9.34, 8.07, 4.35], "Si80": [0.84, 3.38, 6.35], "Si81": [9.26, 5.02, 0.46], "Si82": [5.87, 5.29, 7.54], "Si83": [10.4, 5.42, 7.49], "Si84": [5.35, 7.23, 2.63], "Si85": [7.79, 5.95, 8.82], "Si86": [7.97, 2.89, 2.5], "Si87": [0.63, 3.56, 9.45], "Si88": [6.81, 3.87, 5.22], "Si89": [6.26, 8.34, 7.6], "Si90": [1.91, 5.74, 4.95], "Si91": [9.7, 7.76, 7.34], "Si92": [5.56, 1.5, 6.33], "Si93": [8.32, 10.19, 8.65], "Si94": [6.71, 3.36, 0.37], "Si95": [8.81, 0.06, 2.5], "Si96": [3.34, 4.7, 8.97], "Si97": [7.46, 9.94, 11.36], "Si98": [8.1, 5.7, 3.0], "Si99": [3.16, 2.06, 9.98], "Si100": [0.45, 6.52, 2.19], "Si101": [6.74, 6.39, 0.4], "Si102": [1.89, 6.0, 10.43], "Si103": [9.05, 1.78, 6.37], "Si104": [2.88, 2.01, 1.82], "Si105": [3.81, 3.69, 6.05], "Si106": [0.2, 1.76, 3.68], "Si107": [4.66, 10.0, 5.84], "Si108": [2.61, 1.06, 7.12], "Si109": [0.65, 9.73, 8.48], "Si110": [2.79, 7.73, 1.17], "Si111": [4.08, 7.78, 5.33], "Si112": [5.81, 0.81, 1.54], "Ti113": [4.1, 0.85, 4.39]}}, "gap_in_hse06_ev": 4.44, "gap_in_r2scan_ev": 3.48, "levels": [{"charges": "+3/+2", "above_valence_edge_in_hse06_ev": 0.74, "below_conduction_edge_in_hse06_ev": 3.7, "above_valence_edge_in_r2scan_ev": 0.23}, {"charges": "+2/+1", "above_valence_edge_in_hse06_ev": 1.5, "below_conduction_edge_in_hse06_ev": 2.94, "above_valence_edge_in_r2scan_ev": 0.68}, {"charges": "+1/0", "above_valence_edge_in_hse06_ev": 2.64, "below_conduction_edge_in_hse06_ev": 1.8, "above_valence_edge_in_r2scan_ev": 2.05}], "vertical_levels": [{"from_charge": "+3", "to_charge": "+2", "above_valence_edge_in_hse06_ev": 1.4, "below_conduction_edge_in_hse06_ev": 3.03}, {"from_charge": "+2", "to_charge": "+3", "above_valence_edge_in_hse06_ev": 0.03, "below_conduction_edge_in_hse06_ev": 4.41}, {"from_charge": "+2", "to_charge": "+1", "above_valence_edge_in_hse06_ev": 3.16, "below_conduction_edge_in_hse06_ev": 1.27}, {"from_charge": "+1", "to_charge": "+2", "above_valence_edge_in_hse06_ev": 0.45, "below_conduction_edge_in_hse06_ev": 3.99}, {"from_charge": "+1", "to_charge": "0", "above_valence_edge_in_hse06_ev": 3.37, "below_conduction_edge_in_hse06_ev": 1.07}, {"from_charge": "0", "to_charge": "+1", "above_valence_edge_in_hse06_ev": 1.91, "below_conduction_edge_in_hse06_ev": 2.52}], "u_by_charge_in_hse06_ev": {"+2": 0.76, "+1": 1.14}, "states_in_hse06": [{"charge": "+3", "unpaired_electrons": 1, "carriers": "on or beside the defect", "lowest_of_the_charges_tried_at_fermi_levels": "below 0.74 eV", "formation_energy_in_r2scan_ev": -2.02, "correction_included_in_hse06_ev": 2.64, "bonds_of_the_added_Ti": "N at 2.04, N at 2.08, N at 2.10, N at 2.19 Å", "atoms_with_most_spin": [{"atom": "Ti113", "spin": 0.94}], "other_minima": [{"uncorrected_energy_over_this_in_hse06_ev": 0.17, "unpaired_electrons": 1}], "unpaired_electrons_tried_in_either_method": [1, 3], "starts": {"HSE06": 3, "r²SCAN": 19}, "largest_force_ev_per_angstrom": 0.025, "relaxed_positions_of_atoms_that_moved_over_0.15_angstrom": {"N8": [3.31, 5.1, 10.74], "N40": [3.64, 3.62, 2.08], "Si112": [5.84, 0.67, 1.46], "Ti113": [4.99, 2.64, 3.35]}}, {"charge": "+2", "unpaired_electrons": 2, "carriers": "on or beside the defect", "lowest_of_the_charges_tried_at_fermi_levels": "above 0.74 eV and below 1.50 eV", "formation_energy_in_r2scan_ev": -1.79, "correction_included_in_hse06_ev": 1.34, "bonds_of_the_added_Ti": "N at 2.13, N at 2.17, N at 2.20, N at 2.24 Å", "atoms_with_most_spin": [{"atom": "Ti113", "spin": 1.73}], "unpaired_electrons_tried_in_either_method": [0, 2], "starts": {"HSE06": 2, "r²SCAN": 17}, "largest_force_ev_per_angstrom": 0.02, "relaxed_positions_of_atoms_that_moved_over_0.15_angstrom": {"Ti113": [4.97, 2.5, 3.44]}}, {"charge": "+1", "unpaired_electrons": 1, "carriers": "on or beside the defect", "lowest_of_the_charges_tried_at_fermi_levels": "above 1.50 eV and below 2.64 eV", "formation_energy_in_r2scan_ev": -1.1, "correction_included_in_hse06_ev": 0.47, "bonds_of_the_added_Ti": "N at 1.98, N at 2.14, N at 2.24, Si at 2.46, N at 2.54 Å", "atoms_with_most_spin": [{"atom": "Ti113", "spin": 1.01}], "unpaired_electrons_tried_in_either_method": [1, 3], "starts": {"HSE06": 2, "r²SCAN": 13}, "largest_force_ev_per_angstrom": 0.039, "relaxed_positions_of_atoms_that_moved_over_0.15_angstrom": {"N21": [1.38, 2.7, 2.94], "N32": [7.63, 10.41, 1.64], "N50": [8.66, 10.53, 10.16], "N56": [3.59, 0.87, 2.59], "Si93": [8.37, 10.23, 8.45], "Si97": [7.53, 9.88, 11.18], "Si104": [2.61, 2.03, 1.84], "Si112": [6.17, 0.53, 1.71], "Ti113": [5.05, 1.96, 3.36]}}, {"charge": "0", "unpaired_electrons": 2, "carriers": "on or beside the defect", "lowest_of_the_charges_tried_at_fermi_levels": "above 2.64 eV", "formation_energy_in_r2scan_ev": 0.94, "bonds_of_the_added_Ti": "N at 2.06, N at 2.28, N at 2.31, Si at 2.40, N at 2.50 Å", "atoms_with_most_spin": [{"atom": "Ti113", "spin": 1.63}], "unpaired_electrons_tried_in_either_method": [0, 2, 4], "starts": {"HSE06": 1, "r²SCAN": 13}, "largest_force_ev_per_angstrom": 0.011, "relaxed_positions_of_atoms_that_moved_over_0.15_angstrom": {"N17": [10.39, 10.42, 1.92], "N21": [1.37, 2.7, 2.95], "N32": [7.65, 10.41, 1.62], "N50": [8.66, 10.52, 10.16], "N55": [8.92, 0.12, 6.08], "N56": [3.5, 0.84, 2.61], "Si93": [8.36, 10.23, 8.45], "Si97": [7.53, 9.88, 11.18], "Si104": [2.61, 2.03, 1.85], "Si112": [6.19, 0.54, 1.75], "Ti113": [5.12, 1.69, 3.56]}}]}